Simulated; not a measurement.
{"material": "amorphous SiO₂/largely crystalline HfO₂ with an oxide layer of 75% Sn and 25% Al", "family": "dipole layers between amorphous silica and largely crystalline hafnia", "design": {"dopant": "Sn", "codopant": "Al", "share": 25}, "added_cations_1e14_per_cm2": {"Al": 1.81, "Sn": 5.44}, "method": "Learned potentials made this structure. NEP89 quenched the two films, and PET-MAD relaxed them, and then, with every mass set to 25 u, melted the middle of the stack at 5000 K, held it at 3200 K for 4.5 ps, cooled it to 1400 K in 9 ps and then to 100 K, and relaxed it. r²SCAN at 500 eV (PAW, Γ point, dipole correction) then relaxed it for up to 12 steps, towards 0.12 eV/Å. Atoms tagged 0 stayed where the potentials put them, and those tagged 2 moved as one body. The undoped stacks' and crystalline oxides' values were calculated beforehand in the DFT code, with the same PAW files. A threshold shift is the vacuum step of a blank, which is the same stack with a layer of HfO₂, less this stack's.", "check_against_measurements": "This method missed its check: for six elements, differences between mean shifts were 0.32 V off, where 0.25 was allowed and predicting no change gives 0.44. That supports a large change's direction, and not its size. The other quantities are unchecked. Measured with Al alone, in other stacks: +40 mV for each 10¹⁴/cm² (Suarez-Segovia et al., IEEE Electron Device Letters), and +0.12 V for 0.56 nm of its oxide (Zheng et al., IEEE Transactions on Electron Devices, 2022). No measured shift was compared for Sn.", "limits": "There is no silicon channel, gate metal or fixed charge, and the layer was put at the interface by hand. The potentials have no explicit long-range electrostatics. PET-MAD's energies favour large dipoles more than r²SCAN's do, so it probably exaggerates differences between layers. The slab's free faces can set its gap. The melt's height is fixed by an assumed volume for each oxide, which the added thickness mostly repeats.", "note": "This is one small glass. Its step scatters from glass to glass by 0.6 to 1.2 V, depending on the layer, so only the mean of many is a prediction. A state's shares are as the DFT code divides it among the atoms, and another division would give other shares.", "zero_of_the_shifts": "The blank only adds HfO₂ to HfO₂, which should shift nothing, yet its vacuum step lies 0.26 ± 0.05 V from that of the stack with no layer, for an unknown cause. So the zero of these shifts is unsure by about that much, and those from the blank were mostly more negative than the measured ones.", "threshold_shift_of_all_cells_V": {"mean": 0.015, "standard_error": 0.067, "cells": 117, "mean_from_the_stack_with_no_layer": 0.282}, "left_out_of_the_mean_because": "the gap was under 0.2 eV", "r2SCAN": {"vacuum_step_hafnia_less_silica_eV": -0.911, "slab_gap_eV": 0.023, "highest_filled_state_shares": {"O": 0.93, "Si": 0.0, "Hf": 0.04, "Sn": 0.02, "Al": 0.0}, "lowest_empty_state_shares": {"O": 0.73, "Si": 0.02, "Hf": 0.01, "Sn": 0.24, "Al": 0.0}, "threshold_shift_V": -0.234, "largest_force_left_eV_per_angstrom": 0.088, "dopants": {"Al": {"effective_coordination_number": 3.81, "oxygen_bond_angstrom": 1.758, "share_of_its_oxygens_on_Si": 0.57, "share_of_its_oxygens_on_Hf": 0.29}, "Sn": {"effective_coordination_number": 4.56, "oxygen_bond_angstrom": 2.044, "share_of_its_oxygens_on_Si": 0.4, "share_of_its_oxygens_on_Hf": 0.4}}, "Si_O_Si_bridges": 39, "oxygens_on_one_Si": 17, "O_O_bonds": 0}, "structure_from_the_learned_potentials": {"cell_angstrom": [10.5, 10.5, 29.0], "elements": "O O O O O O O O O Si O O Si Si O Si Si Si O O O O O O O Si O O O O O Si O O O O O O O O O O Si Si Si O Si O O O Si O O O Si Si O O Si Si Si O Si O Si Si O O Si O Si Si O Hf O O Hf Hf Hf O O Hf Hf O O O O Hf O O O O Hf Hf Hf Hf Hf O O O O Hf Hf O O O Hf O Hf O O O Hf Hf O O Hf O O Hf O Hf O O O Hf Hf O O O O O O Hf O O O O O O O O O O Sn O O O O Al O Sn Al O Sn O O O Sn Sn O O O O O Sn O", "tags": "01101110110101000101001000100111001000011100110111111101000100000100111121112212122111121122111111222112222212221121222222121221111122122212111111111111111111111111111", "positions_angstrom": [[2.528, 2.356, 7.735], [2.139, 7.476, 11.069], [9.286, 1.078, 10.214], [9.384, 2.866, 5.462], [3.085, 10.429, 11.023], [0.826, 0.624, 12.104], [1.034, 7.352, 15.615], [5.701, 1.542, 8.12], [4.933, 1.487, 10.482], [1.354, 8.064, 9.792], [9.777, 0.232, 5.732], [10.294, 7.654, 9.807], [1.121, 2.605, 8.509], [1.685, 0.947, 13.462], [4.651, 5.591, 5.192], [5.046, 5.304, 8.347], [5.757, 1.38, 6.507], [9.057, 0.689, 8.663], [10.267, 6.33, 7.548], [8.509, 2.951, 12.298], [6.161, 8.542, 7.85], [0.676, 4.146, 8.352], [6.942, 8.906, 13.775], [8.3, 8.687, 6.18], [2.06, 7.514, 8.333], [2.782, 2.344, 6.116], [5.328, 9.186, 10.212], [6.246, 7.569, 5.407], [6.214, 5.723, 7.315], [8.015, 1.284, 7.744], [1.184, 9.703, 9.719], [8.953, 6.962, 10.366], [2.756, 3.814, 5.428], [6.211, 10.37, 6.033], [7.208, 2.484, 10.17], [10.495, 1.789, 7.668], [9.468, 9.701, 8.186], [2.093, 6.323, 6.023], [4.251, 1.66, 5.894], [6.894, 6.009, 13.248], [1.365, 1.873, 9.911], [7.515, 7.575, 9.836], [6.706, 8.83, 6.353], [8.045, 3.649, 6.049], [6.619, 10.485, 13.237], [5.17, 10.339, 12.536], [3.29, 5.213, 6.011], [9.123, 4.25, 14.535], [3.287, 7.168, 14.532], [5.04, 6.632, 9.334], [4.67, 10.48, 11.006], [5.33, 3.964, 9.234], [7.641, 0.469, 12.078], [8.956, 7.176, 11.938], [1.117, 7.121, 7.062], [8.174, 1.79, 11.258], [1.428, 1.684, 5.468], [7.371, 4.934, 5.22], [9.78, 4.975, 8.314], [1.592, 0.432, 10.688], [6.162, 5.963, 5.709], [6.855, 2.518, 6.072], [9.676, 9.382, 6.616], [8.59, 4.231, 7.488], [10.389, 1.69, 6.036], [6.019, 7.974, 9.345], [3.717, 4.89, 7.541], [0.492, 8.458, 6.37], [9.946, 7.673, 16.001], [9.124, 5.426, 9.737], [5.78, 2.407, 9.457], [5.684, 5.514, 16.341], [3.636, 9.072, 23.808], [0.797, 2.322, 16.495], [7.078, 2.767, 19.857], [0.734, 4.374, 16.116], [1.887, 2.672, 23.377], [1.888, 7.921, 23.375], [3.846, 3.972, 18.243], [7.139, 6.631, 23.744], [10.008, 9.15, 16.599], [3.636, 5.257, 22.277], [5.387, 7.92, 23.376], [8.749, 4.572, 18.466], [8.966, 7.444, 14.775], [5.299, 2.633, 17.691], [3.733, 5.258, 20.04], [0.141, 0.007, 22.277], [2.596, 4.782, 13.808], [3.839, 1.911, 15.51], [0.135, 3.822, 23.801], [5.386, 9.387, 21.988], [1.777, 1.677, 19.638], [5.476, 1.676, 19.673], [5.351, 6.564, 19.694], [10.397, 9.675, 18.512], [5.438, 1.034, 16.19], [8.634, 8.369, 19.052], [0.138, 6.633, 23.744], [3.638, 1.382, 23.75], [1.888, 4.136, 21.986], [7.266, 9.672, 18.491], [3.938, 9.308, 18.718], [8.89, 9.391, 21.984], [1.889, 1.409, 21.796], [8.89, 6.662, 21.79], [8.887, 2.67, 23.37], [0.138, 9.074, 23.802], [8.9, 2.55, 19.125], [7.134, 3.82, 23.797], [5.384, 1.408, 21.79], [7.138, 1.381, 23.741], [9.07, 6.394, 19.395], [1.923, 6.5, 19.56], [5.387, 6.659, 21.792], [5.879, 7.036, 15.899], [5.386, 2.67, 23.371], [8.887, 4.139, 21.982], [8.893, 1.411, 21.788], [0.137, 5.256, 22.275], [1.89, 6.658, 21.792], [7.138, 0.004, 22.275], [0.189, 2.784, 19.884], [3.637, 3.823, 23.803], [4.667, 9.63, 15.563], [7.136, 5.256, 22.275], [3.637, 0.005, 22.281], [0.218, 5.517, 20.158], [3.697, 2.702, 19.842], [5.426, 5.466, 17.975], [8.787, 0.546, 18.554], [3.505, 0.17, 20.078], [1.89, 9.385, 21.984], [8.889, 7.923, 23.372], [5.728, 8.234, 18.684], [3.637, 6.631, 23.747], [0.138, 1.381, 23.747], [5.385, 4.137, 21.981], [6.548, 0.986, 14.501], [7.138, 9.072, 23.801], [6.725, 0.056, 20.198], [7.03, 9.768, 16.513], [7.195, 5.916, 20.14], [4.252, 4.738, 15.891], [2.224, 5.665, 15.657], [6.938, 4.578, 15.922], [5.306, 0.237, 18.114], [9.436, 6.546, 17.131], [2.546, 5.742, 17.735], [6.191, 8.668, 15.454], [0.503, 0.065, 20.209], [3.875, 3.24, 14.037], [7.995, 7.343, 13.352], [3.526, 7.76, 19.869], [9.033, 4.615, 16.447], [1.036, 0.779, 17.848], [2.842, 1.966, 12.948], [2.15, 9.962, 13.934], [7.44, 4.157, 13.545], [3.454, 6.513, 12.4], [5.62, 3.444, 13.225], [0.861, 1.601, 14.688], [2.218, 2.932, 17.823], [0.628, 7.849, 19.054], [2.598, 9.084, 17.324], [2.748, 8.877, 15.382], [9.398, 2.628, 17.046]]}, "structure_after_r2SCAN": {"cell_angstrom": [10.5, 10.5, 29.0], "elements": "O O O O O O O O O Si O O Si Si O Si Si Si O O O O O O O Si O O O O O Si O O O O O O O O O O Si Si Si O Si O O O Si O O O Si Si O O Si Si Si O Si O Si Si O O Si O Si Si O Hf O O Hf Hf Hf O O Hf Hf O O O O Hf O O O O Hf Hf Hf Hf Hf O O O O Hf Hf O O O Hf O Hf O O O Hf Hf O O Hf O O Hf O Hf O O O Hf Hf O O O O O O Hf O O O O O O O O O O Sn O O O O Al O Sn Al O Sn O O O Sn Sn O O O O O Sn O", "tags": "01101110110101000101001000100111001000011100110111111101000100000100111121112212122111121122111111222112222212221121222222121221111122122212111111111111111111111111111", "positions_angstrom": [[2.528, 2.356, 7.735], [2.158, 7.448, 11.091], [9.371, 1.128, 10.159], [9.384, 2.866, 5.462], [3.18, 10.417, 10.862], [0.949, 0.52, 12.051], [1.32, 7.242, 15.266], [5.701, 1.542, 8.12], [5.068, 1.497, 10.52], [1.391, 8.055, 9.768], [9.777, 0.232, 5.732], [10.339, 7.641, 9.787], [1.121, 2.605, 8.509], [1.885, 0.874, 13.343], [4.651, 5.591, 5.192], [5.046, 5.304, 8.347], [5.757, 1.38, 6.507], [9.136, 0.716, 8.63], [10.267, 6.33, 7.548], [8.634, 2.887, 12.274], [6.161, 8.542, 7.85], [0.676, 4.146, 8.352], [7.023, 8.885, 13.646], [8.3, 8.687, 6.18], [2.06, 7.514, 8.333], [2.782, 2.344, 6.116], [5.42, 9.166, 10.222], [6.246, 7.569, 5.407], [6.214, 5.723, 7.315], [8.015, 1.215, 7.73], [1.224, 9.682, 9.669], [8.988, 6.943, 10.332], [2.756, 3.814, 5.428], [6.211, 10.37, 6.033], [7.304, 2.543, 10.094], [10.495, 1.789, 7.668], [9.468, 9.701, 8.186], [2.093, 6.323, 6.023], [4.251, 1.66, 5.894], [7.017, 5.995, 13.094], [1.394, 1.866, 9.898], [7.557, 7.535, 9.793], [6.706, 8.83, 6.353], [8.045, 3.649, 6.049], [6.698, 10.455, 13.118], [5.202, 10.31, 12.514], [3.29, 5.213, 6.011], [9.422, 4.46, 14.295], [3.625, 7.209, 14.361], [5.048, 6.629, 9.349], [4.761, 10.478, 10.968], [5.343, 3.966, 9.233], [7.654, 0.438, 11.908], [9.054, 7.193, 11.888], [1.117, 7.121, 7.062], [8.231, 1.797, 11.19], [1.428, 1.684, 5.468], [7.371, 4.934, 5.22], [9.78, 4.975, 8.314], [1.672, 0.411, 10.616], [6.162, 5.963, 5.709], [6.855, 2.518, 6.072], [9.676, 9.382, 6.616], [8.59, 4.231, 7.488], [10.389, 1.69, 6.036], [6.06, 7.954, 9.332], [3.717, 4.89, 7.541], [0.492, 8.458, 6.37], [10.251, 7.615, 15.756], [9.158, 5.404, 9.749], [5.841, 2.426, 9.446], [5.989, 5.438, 16.105], [4.098, 8.951, 23.575], [1.225, 2.22, 16.349], [7.493, 2.682, 19.587], [1.156, 4.256, 15.807], [2.349, 2.55, 23.145], [2.35, 7.799, 23.142], [4.213, 3.912, 18.102], [7.601, 6.51, 23.511], [10.493, 9.081, 16.344], [4.098, 5.135, 22.044], [5.849, 7.798, 23.143], [9.205, 4.489, 18.25], [9.147, 7.52, 14.63], [5.632, 2.584, 17.459], [4.165, 5.196, 19.824], [0.602, -0.114, 22.044], [2.911, 4.85, 13.498], [3.975, 1.903, 15.363], [0.597, 3.701, 23.568], [5.848, 9.266, 21.755], [2.235, 1.572, 19.449], [5.893, 1.58, 19.492], [5.801, 6.504, 19.462], [10.85, 9.548, 18.285], [5.626, 1.031, 16.058], [9.028, 8.28, 18.728], [0.6, 6.511, 23.511], [4.1, 1.261, 23.517], [2.35, 4.014, 21.753], [7.687, 9.619, 18.234], [4.329, 9.209, 18.432], [9.351, 9.269, 21.751], [2.351, 1.288, 21.563], [9.352, 6.54, 21.557], [9.349, 2.548, 23.138], [0.6, 8.953, 23.569], [9.329, 2.452, 18.918], [7.596, 3.699, 23.564], [5.846, 1.286, 21.557], [7.6, 1.259, 23.508], [9.536, 6.327, 19.198], [2.34, 6.443, 19.386], [5.849, 6.537, 21.559], [6.181, 6.965, 15.686], [5.847, 2.549, 23.138], [9.348, 4.018, 21.75], [9.355, 1.29, 21.555], [0.598, 5.134, 22.043], [2.352, 6.536, 21.559], [7.599, -0.117, 22.042], [0.603, 2.626, 19.705], [4.099, 3.702, 23.57], [4.809, 9.545, 15.649], [7.598, 5.135, 22.042], [4.099, -0.116, 22.048], [0.682, 5.365, 19.928], [4.127, 2.622, 19.675], [5.778, 5.382, 17.731], [9.259, 0.457, 18.309], [3.937, 0.048, 19.832], [2.352, 9.263, 21.751], [9.35, 7.801, 23.139], [6.142, 8.171, 18.427], [4.099, 6.51, 23.514], [0.599, 1.26, 23.514], [5.847, 4.016, 21.748], [6.668, 0.987, 14.352], [7.6, 8.951, 23.568], [7.203, -0.024, 19.964], [7.314, 9.758, 16.275], [7.636, 5.857, 19.882], [4.543, 4.699, 15.615], [2.575, 5.619, 15.506], [7.226, 4.47, 15.664], [5.693, 0.191, 17.947], [9.852, 6.457, 16.877], [2.918, 5.706, 17.527], [6.364, 8.64, 15.362], [0.961, -0.064, 19.974], [4.105, 3.179, 13.827], [8.09, 7.36, 13.287], [3.962, 7.702, 19.629], [9.451, 4.529, 16.238], [1.535, 0.67, 17.629], [2.965, 1.963, 12.789], [2.471, 9.913, 13.774], [7.637, 4.167, 13.479], [3.499, 6.569, 12.383], [5.846, 3.392, 13.043], [1.057, 1.45, 14.579], [2.563, 2.929, 17.722], [0.914, 7.701, 18.96], [2.754, 8.839, 17.253], [2.872, 8.84, 15.295], [9.816, 2.555, 16.82]]}, "run_times": ["melt and quench of 2 cells with the learned potential PET-MAD, 64 runs (167 atoms): 3,048 to 6,376 s each on 4 vCPUs (AMD EPYC, Intel Xeon).", "r²SCAN relaxation, 128 runs (167 atoms): 121 to 1,069 s each on 16 vCPUs (AMD EPYC, Intel Xeon).", "HSE06 single point, 2 runs (167 atoms): 649 to 962 s each on 16 vCPUs (Intel Xeon)."]}